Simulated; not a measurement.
{"formula": "BaSb3", "space_group": "C2/m", "property": "Seebeck coefficient against doping and temperature", "of": {"carriers": "holes"}, "method": {"name": "Boltzmann equation at a constant relaxation time, on HSE06's bands with spin–orbit coupling, as our own script fitted them to its levels and r²SCAN's", "program": "The DFT code and BoltzTraP2 26.3.1", "known_error": "In our tests on five undoped semimetals at 300 K, it had the wrong sign in two, and missed the measured coefficients by 8 to 79 μV/K, while it gave another, Fe₂VAl, a false gap of about 1 eV. In later tests with the DFT code on ScAs and WSi₂, whose bands overlap by over 1 eV, it had the right signs, and missed their small coefficients by up to 7 μV/K. Our only test on a doped crystal whose bands overlap by over 0.1 eV in r²SCAN was Cu₃SbSe₄, which is really a semiconductor, and there it missed measured coefficients by up to 370 μV/K."}, "notes": ["BoltzTraP2 interpolated the bands from 786 k-points that symmetry leaves distinct, and misses further points near the edges by about 3 meV.", "Each mass is that of one parabolic band with as many holes and the same conductivity or Seebeck coefficient. Those are of the holes alone, and count the undoped crystal's own among them.", "The values without an axis are for grains of all orientations side by side. In so low a symmetry the axes are the conductivity's principal ones, which are found anew at each doping and temperature.", "While one sign of carrier conducts, the coefficient depends on how the relaxation time changes with energy, and not on its length. The second set of values has scattering in proportion to the density of states, which in doped crystals missed measurements by more, nearly always falling short, and sometimes had the wrong sign. Among undoped semimetals it had the measured sign in CoSi, NbP, NbAs, TaAs and ScAs, but on r²SCAN's bands not in Fe₂VAl.", "Doping only moves the Fermi level in the static crystal's bands, which is crude at 10²¹ per cm³. Phonon drag and polarons are left out, and whether the crystal can be so doped or so heated isn't calculated."], "caution": "Some of these results are doubtful; see the notes after them.", "values": {"net_doping_per_cm3": [1e+18, 1e+19, 1e+20, 1e+21], "seebeck_coefficient_microvolt_per_K": {"300 K": [6, 6, 7, 7], "600 K": [4, 4, 8, 13], "900 K": [-5, -4, 3, 18]}, "seebeck_coefficient_with_scattering_by_density_of_states_microvolt_per_K": {"300 K": [20, 19, 12, -1], "600 K": [30, 30, 24, -1], "900 K": [32, 32, 29, -3]}, "seebeck_coefficient_by_axis_microvolt_per_K": {"best conducting": {"300 K": [9, 9, 9, 6], "600 K": [14, 14, 16, 12], "900 K": [12, 12, 17, 15]}, "second": {"300 K": [2, 2, 3, 9], "600 K": [-6, -5, 1, 17], "900 K": [-19, -18, -6, 23]}, "third": {"300 K": [1, 2, 5, 8], "600 K": [-28, -27, -18, 11], "900 K": [-55, -55, -52, 20]}}, "conductivity_over_relaxation_time_1e18_per_ohm_m_s": {"300 K": [43, 43, 45, 64], "600 K": [44, 45, 46, 64], "900 K": [47, 47, 48, 63]}, "conductivity_over_relaxation_time_by_axis_1e18_per_ohm_m_s": {"best conducting": {"300 K": [79, 80, 83, 130], "600 K": [81, 82, 85, 130], "900 K": [86, 86, 88, 130]}, "second": {"300 K": [36, 36, 37, 53], "600 K": [38, 38, 38, 53], "900 K": [40, 40, 39, 52]}, "third": {"300 K": [13, 13, 13, 8.6], "600 K": [15, 15, 14, 9.4], "900 K": [17, 17, 16, 11]}}, "undoped_seebeck_coefficient_microvolt_per_K": {"300 K": 6, "600 K": 4, "900 K": -5}, "undoped_seebeck_coefficient_with_scattering_by_density_of_states_microvolt_per_K": {"300 K": 20, "600 K": 30, "900 K": 32}, "undoped_seebeck_coefficient_by_axis_microvolt_per_K": {"best conducting": {"300 K": 9, "600 K": 14, "900 K": 12}, "second": {"300 K": 2, "600 K": -6, "900 K": -19}, "third": {"300 K": 1, "600 K": -28, "900 K": -55}}, "undoped_conductivity_over_relaxation_time_1e18_per_ohm_m_s": {"300 K": 43, "600 K": 44, "900 K": 47}, "undoped_conductivity_over_relaxation_time_by_axis_1e18_per_ohm_m_s": {"best conducting": {"300 K": 79, "600 K": 81, "900 K": 86}, "second": {"300 K": 36, "600 K": 38, "900 K": 40}, "third": {"300 K": 13, "600 K": 15, "900 K": 17}}, "undoped_carriers_of_each_sign_per_cm3": {"300 K": 2.1e+20, "600 K": 2.3e+20, "900 K": 2.6e+20}, "fermi_level_below_the_valence_band_top_eV": {"300 K": [0.19, 0.19, 0.23, 0.6], "600 K": [0.2, 0.2, 0.24, 0.6], "900 K": [0.21, 0.21, 0.25, 0.59]}, "conductivity_mass_in_electron_masses": {"300 K": [0.25, 0.25, 0.26, 0.44], "600 K": [0.27, 0.27, 0.27, 0.45], "900 K": [0.29, 0.29, 0.29, 0.46]}, "seebeck_mass_in_electron_masses": {"300 K": [0.45, 0.45, 0.41, 0.25], "600 K": [0.45, 0.45, 0.42, 0.25], "900 K": [0.43, 0.43, 0.42, 0.27]}, "highest_power_factor_over_relaxation_time_1e10_W_per_m_K2_s": {"300 K": 0.35, "600 K": 1.1, "900 K": 2.1}, "doping_at_that_power_factor_per_cm3": {"300 K": 9e+20, "600 K": 9e+20, "900 K": 8e+20}, "seebeck_coefficient_at_that_power_factor_microvolt_per_K": {"300 K": 8, "600 K": 14, "900 K": 19}, "overlap_of_these_bands_eV": 0.54}, "structure": {"cell": {"a": 10.831, "b": 8.559, "c": 6.502, "beta": 112.53}, "sites": [["Ba", "4i", 0.1636, 0, 0.323], ["Sb", "4i", 0.4877, 0, 0.7733], ["Sb", "8j", 0.1381, 0.2216, 0.7984]], "relaxed_in": "r²SCAN+rVV10", "starting_structure": "a calculated one from the Materials Project"}, "ground_state": {"method": "r²SCAN+rVV10", "program": "dft", "energy_above_hull_meV_per_atom": 0, "magnetic_order": "none"}, "notes_on_the_results": {"notes": ["The bands are r²SCAN's, corrected by a fit to HSE06's own levels at 50 k-points. Near the edges the fit misses a point that is left out of it by about 6 meV, on average.", "The bands have an overlap of 0.54 eV, against an overlap of 0.61 eV in r²SCAN with spin–orbit coupling. A narrow gap or an overlap can change much with the method, and these results with it. HSE06 was made self-consistent on a thin k-mesh, which can widen a narrow gap by about 0.05 eV.", "Within 0.3 eV of their top, the valence bands have maxima at a point near k = (0.1, 0, −0.18) (2 valleys). Here k is in the reciprocal axes of the conventional cell. Valleys with a barrier of under 15 meV between them count as one.", "If the real crystal has a gap, even HSE06 may leave it too narrow or closed, since the structure was relaxed without one, which can move the bonds that set it.", "The undoped crystal's own electrons and holes change the coefficient by 10 μV/K or more up to 10²⁰ per cm³ at 300 K, up to 10²⁰ at 600 K and up to 10²⁰ at 900 K, and the second set's often at heavier doping and lower temperature too. Those values, of which some even have their sign reversed, hang on the overlap, and on giving electrons and holes the same relaxation time.", "The undoped values hang on the overlap, and the coefficient above all on the assumption that electrons and holes have the same relaxation time. At 900 K the two sets disagree even in its sign, so the bands alone don't settle it.", "The highest power factor is sought among the dopings of 10¹⁷ to 10²¹ per cm³ that give the coefficient the carriers' own sign, and leave the Fermi level within 0.5 eV of the overlap. At 300, 600 and 900 K its coefficient is under 100 μV/K in size, so the carriers' own conduction of heat would leave a poor thermoelectric."]}, "run_times": {"this_property": ["r²SCAN single point (8 atoms, 36 k-points): 7 s on 4 vCPUs (AMD EPYC).", "r²SCAN single point (8 atoms, 336 k-points): 10 s on 16 vCPUs (AMD EPYC).", "r²SCAN single point with band energies, 2 runs (8 atoms, 175 k-points): 10 s (bands at 38 k-points) and 17 s (bands at 258 k-points) on 16 vCPUs (AMD EPYC).", "r²SCAN single point with band energies (8 atoms, 175 k-points, bands at 30 k-points): 28 s on 4 vCPUs (AMD EPYC).", "r²SCAN+SOC single point with band energies, 12 runs (8 atoms, 196 k-points): from 19 s (bands at 8 k-points) to 67 s (bands at 121 k-points) on 16 vCPUs (AMD EPYC), summing to 8.9 min.", "Gaussian-process model of a hybrid's correction to the bands, 4 runs: 1 s each on 4 vCPUs (Intel Xeon), summing to 4 s.", "HSE06+SOC single point with band energies, 3 runs (8 atoms, 18 k-points, light settings): from 10 min (bands at 12 k-points) to 13 min (bands at 18 k-points) on 16 vCPUs (AMD EPYC), summing to 34 min.", "BoltzTraP2, band interpolation and Boltzmann transport (8 atoms, 7 bands, 786 irreducible k-points): 30 s on 4 vCPUs (Intel Xeon).", "BoltzTraP2, band interpolation and search for valleys (8 atoms, 7 bands, 786 irreducible k-points): 27 s on 4 vCPUs (Intel Xeon).", "Together these used 12 vCPU-hours."]}}